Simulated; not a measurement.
{"formula": "ZrFeCoSi2", "space_group": "I-4m2", "property": "relaxed structure and formation energy", "method": {"name": "r²SCAN", "program": "dft", "known_error": "On alloys and other crystals with few anions or none in our tests, it missed measured formation enthalpies by 0.05 eV per atom and volumes by 1.5% on average. Its competing phases and elements may have used any of our builds. Put on one zero, their energies agreed within 0.13 meV per atom in nine of ten, but about one magnetic run in fifty ended in another state."}, "notes": ["A learned potential took the relaxation's first steps, and DFT finished it. No distortion of lower symmetry was looked for, except any that an order of spins or orbitals brings, so the crystal may be unstable against one.", "The hull is built from a list of measured and predicted phases of these elements, in the same method. Most of those were relaxed by a learned potential and then loosely by DFT, which in a few left the potential's cell as it was.", "In our tests the cohesive energies of 22 transition metals missed by 0.4 eV per atom on average, and a compound carries its elements' errors in proportion.", "The states at the Fermi level are averaged over about 0.1 eV.", "Our list of phases has no other structure of this formula, so none was compared.", "r²SCAN puts the magnetic metals Cr, Fe and Co too low in energy beside many of their compounds, so one that has been made can seem unstable, most of all where that element is among its competing phases. In our tests, the formation energies of CoSb, Co₂P, Zr₂Co, HfCo₂, FeGe, FeSi and Cr₃Si lay about 0.1 to 0.2 eV per atom above measured ones, but those of Pt's alloys with Cr or Fe (CrPt₃, FePt, FePt₃ and Fe₃Pt) lay about as far below."], "values": {"formation_energy_eV_per_atom": -0.626, "energy_above_hull_meV_per_atom": 27, "cohesive_energy_eV_per_atom": 5.51, "band_gap_eV": 0.0, "states_at_fermi_level_per_eV_per_atom": 0.5, "unenhanced_sommerfeld_coefficient_mJ_per_K2_per_mol_of_atoms": 1.17, "density_g_per_cm3": 6.49, "volume_Å3_per_atom": 13.42, "magnetic_order": "none", "dimensions_of_bonding": 3, "is_polar": false, "nearest_neighbours_Å": {"Co–Si": 2.22, "Fe–Si": 2.22, "Zr–Si": 2.93}, "neighbours": {"Zr": "8 Si at 2.93 Å, 4 Fe at 3.01 Å, 4 Co at 3.01 Å and 4 Zr at 3.78 Å [2 more Si at 3.50 Å]", "Fe": "4 Si at 2.22 Å, 4 Co at 2.68 Å and 4 Zr at 3.01 Å [distorted cuboctahedron]", "Co": "4 Si at 2.22 Å, 4 Fe at 2.68 Å and 4 Zr at 3.01 Å [distorted cuboctahedron]", "Si": "2 Fe at 2.22 Å, 2 Co at 2.22 Å, 1 Si at 2.38 Å and 4 Zr at 2.93 Å"}, "shortest_distances_of_other_pairs_Å": {"Fe–Fe": 3.78, "Co–Co": 3.78}, "lowest_mixture_of_other_formulas": [{"formula": "ZrCo2Si2", "space_group": "I4/mmm", "share_of_atoms": 0.5, "formation_energy_eV_per_atom": -0.744, "structure_is_from": "the Materials Project"}, {"formula": "ZrFe2Si2", "space_group": "I4/mmm", "share_of_atoms": 0.5, "formation_energy_eV_per_atom": -0.563, "structure_is_from": "the Materials Project"}], "energy_above_that_mixture_meV_per_atom": 27}, "structure": {"cell": {"a": 3.784, "c": 9.377}, "sites": [["Zr", "2a", 0, 0, 0], ["Fe", "2c", 0, 0.5, 0.25], ["Co", "2d", 0, 0.5, 0.75], ["Si", "4e", 0, 0, 0.3731]], "relaxed_in": "r²SCAN", "before_relaxation": {"source": "a calculated one from the Open Quantum Materials Database", "space_group": "I-4m2", "cell": {"a": 3.795, "c": 9.446}, "sites": [["Zr", "2a", 0, 0, 0], ["Fe", "2c", 0, 0.5, 0.25], ["Co", "2d", 0, 0.5, 0.75], ["Si", "4e", 0, 0, 0.3743]]}}, "notes_on_the_results": {"notes": ["The formation energy is relative to ω-Zr (lower in r²SCAN than its usual form), ferromagnetic bcc Fe, ferromagnetic fcc Co (lower in r²SCAN than its usual form) and diamond Si.", "The relaxed crystal is itself among the listed phases, one from OQMD.", "No state is clearly lower than this one, of those found from ten collinear starts."]}, "run_times": {"relaxation_and_ground_state": ["The learned potential PET-OMat, first guess at the structure, which DFT may not use (5 atoms): 12 s on 4 vCPUs (AMD EPYC).", "r²SCAN single point, 12 runs: from 8 s (5 atoms, 864 k-points, light settings) to 42 s (10 atoms, 288 k-points, spin-polarised, light settings) on 4 vCPUs (AMD EPYC), summing to 4.0 min.", "r²SCAN single point, 4 runs (10 atoms, spin-polarised): from 19 s (432 k-points, light settings) to 26 s (512 k-points, light settings) on 16 vCPUs (AMD EPYC), summing to 91 s.", "r²SCAN relaxation, 4 runs (5 atoms, spin-polarised): from 24 s (576 k-points, 6 steps) to 58 s (512 k-points, 11 steps) on 4 vCPUs (AMD EPYC), summing to 2.7 min.", "r²SCAN relaxation, 2 runs (10 atoms, 240 k-points, spin-polarised, 8 steps): 24 s each on 16 vCPUs (AMD EPYC).", "r²SCAN single point with band energies (5 atoms, 864 k-points, bands at 284 k-points): 22 s on 4 vCPUs (AMD EPYC).", "Together these used 66 vCPU-minutes."]}}